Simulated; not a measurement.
{"formula": "SrAg2BSe4", "space_group": "I222", "property": "electric field gradients and quadrupole couplings", "method": {"name": "r²SCAN", "program": "dft", "known_error": "In our tests on 74 crystals, 83 quadrupole couplings of various elements lay typically 10% from the measured ones, and within 25% four times in five, though small ones can be far off."}, "notes": ["The gradients are for atoms at rest. Vzz is the tensor's principal value of largest size. A coupling is the size of eQVzz/h, for the isotope's tabulated quadrupole moment Q (Stone, IAEA, INDC(NDS)-0833, 2021)."], "caution": "Some of these results are doubtful; see the notes after them.", "values": {"sites": {"Ag": {"Vzz_1e21_V_per_m2": 7.19, "asymmetry": 0.79}, "Sr": {"Vzz_1e21_V_per_m2": -2.62, "asymmetry": 0.08, "isotope": "87Sr", "quadrupole_coupling_size_MHz": 19.3, "highest_NQR_line_MHz": 3.22}, "B": {"Vzz_1e21_V_per_m2": 0.21, "asymmetry": 0.46, "Vzz_axis": "along c", "isotope": "11B", "quadrupole_coupling_size_MHz": 0.206, "highest_NQR_line_MHz": 0.107}, "Se": {"Vzz_1e21_V_per_m2": -26.1, "asymmetry": 0.18}}}, "structure": {"cell": {"a": 6.808, "b": 6.873, "c": 7.667}, "sites": [["Ag", "4i", 0, 0, 0.2029], ["Sr", "2b", 0.5, 0, 0], ["B", "2d", 0, 0.5, 0], ["Se", "8k", 0.1823, 0.3235, 0.8537]], "relaxed_in": "r²SCAN", "starting_structure": "a calculated one from the Alexandria database"}, "ground_state": {"method": "r²SCAN", "program": "dft", "energy_above_hull_meV_per_atom": 6, "magnetic_order": "none"}, "notes_on_the_results": {"notes": ["By Löwdin's projections, B's p orbital along the axis of Vzz holds 0.76 electrons, and the two across it 0.79 each on average. These counts move charge from anions to cations, so they compare only between sites with like neighbours, and to about 0.03 electron. In our tests an imbalance of under 0.2 electron followed the gradient poorly.", "At Ag, Sr and Se, a coarser mesh of k-points may change the gradient by up to a quarter, or by 0.04 × 10²¹ V/m² where it is small."]}, "run_times": {"this_property": ["r²SCAN single point with electric field gradients, 2 runs (8 atoms): 23 s (11×11×11 k-mesh) and 27 s (13×13×13 k-mesh) on 16 vCPUs (AMD EPYC).", "r²SCAN single point (8 atoms, 500 k-points): 54 s on 4 vCPUs (AMD EPYC).", "Together these used 17 vCPU-minutes."]}}